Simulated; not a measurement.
{"series": "Wet etching by HF, with 4 further water molecules: Si(OSiH₃)–OSiH₃, with OH or F on the centre", "what_changes": "the number of F groups on the centre", "about": "These values are gathered from the members' own records, and the series may have further members that aren't given here. A pair of members is compared in the methods that have both. The methods disagree on it if two put it in opposite orders, each by more than any stated margin, and it's otherwise too close to tell if one is within that margin. Signs are counted likewise. A percentage is null where the mean size is within the margin. Agreement between methods doesn't show that they're right.", "quantities": [{"quantity": "the free-energy barrier at 25 °C, in kJ/mol, as the largest rise from the separate reactants, their complex or an intermediate", "methods_and_checks": ["Each cluster is a free molecule, whose name gives the bond that breaks after a dash, or as atoms 1 and 2 of its SMILES, and one step's rate isn't a film's etch rate. The functionals' values are def2-TZVPD single points by PySCF 2.15.1, in SMD water unless another continuum is named, on B3LYP-D4's structures, which a learned potential proposed, and with B3LYP-D4's vibrations. Any CCSD(T) is Psi4 1.11's DLPNO, with MP2's correction to the basis limit and ωB97M-V's solvation. The separate reactants are the cluster alone, and the etchant with its waters, each at 1 mol/L but for water, which is pure. Every method's barrier is along the path whose top is the lowest found by ωB97M-V, though it may start from a minimum beside that path, and every method's highest free energy is on that same path, which needn't be the lowest by the other methods. These calculations missed their check against measurements. ωB97M-V's barriers are 13 kJ/mol (17%) off on average for molecules in water, and order 49 of 53 clearly different pairs rightly, but its differences are about as far off as the measured ones are large. Against films' etch rates it's 27 kJ/mol (30%) off for Si, Ge and their compounds, and 44 (54%) too low for metals' oxides. It orders only 24 of 35 clear pairs of films rightly, and wrongly makes nitride faster than silica in dilute HF, and Ge slower than Si in H₂O₂."], "members": [{"member": "Si(OSiH₃)(OH)₂–OSiH₃", "note": "Associative.", "ωB97M-V": 59.5, "PBE0-D3(BJ)": 61.1, "r²SCAN-D4": 50.0, "LC-ωPBE-D3(BJ)": 64.1, "ωB97M-V in C-PCM": 69.3}, {"member": "Si(OSiH₃)F₂–OSiH₃", "note": "Associative.", "ωB97M-V": 42.3, "PBE0-D3(BJ)": 53.1, "r²SCAN-D4": 36.6, "LC-ωPBE-D3(BJ)": 48.2}]}, {"quantity": "the path's highest free energy above the separate reactants at 25 °C, in kJ/mol", "methods_and_checks": ["Each cluster is a free molecule, whose name gives the bond that breaks after a dash, or as atoms 1 and 2 of its SMILES, and one step's rate isn't a film's etch rate. The functionals' values are def2-TZVPD single points by PySCF 2.15.1, in SMD water unless another continuum is named, on B3LYP-D4's structures, which a learned potential proposed, and with B3LYP-D4's vibrations. Any CCSD(T) is Psi4 1.11's DLPNO, with MP2's correction to the basis limit and ωB97M-V's solvation. The separate reactants are the cluster alone, and the etchant with its waters, each at 1 mol/L but for water, which is pure. Every method's barrier is along the path whose top is the lowest found by ωB97M-V, though it may start from a minimum beside that path, and every method's highest free energy is on that same path, which needn't be the lowest by the other methods. These calculations missed their check against measurements. ωB97M-V's barriers are 13 kJ/mol (17%) off on average for molecules in water, and order 49 of 53 clearly different pairs rightly, but its differences are about as far off as the measured ones are large. Against films' etch rates it's 27 kJ/mol (30%) off for Si, Ge and their compounds, and 44 (54%) too low for metals' oxides. It orders only 24 of 35 clear pairs of films rightly, and wrongly makes nitride faster than silica in dilute HF, and Ge slower than Si in H₂O₂."], "members": [{"member": "Si(OSiH₃)(OH)₂–OSiH₃", "ωB97M-V": 59.5, "PBE0-D3(BJ)": 61.1, "r²SCAN-D4": 50.0, "LC-ωPBE-D3(BJ)": 64.1, "ωB97M-V in C-PCM": 69.3}, {"member": "Si(OSiH₃)F₂–OSiH₃", "ωB97M-V": 42.3, "PBE0-D3(BJ)": 53.1, "r²SCAN-D4": 36.6, "LC-ωPBE-D3(BJ)": 48.2}]}, {"quantity": "the free energy of the whole reaction with the neutral reagent, between separate molecules with no explicit water at 25 °C, in kJ/mol", "methods_and_checks": ["Each cluster is a free molecule, whose name gives the bond that breaks after a dash, or as atoms 1 and 2 of its SMILES, and one step's rate isn't a film's etch rate. The functionals' values are def2-TZVPD single points by PySCF 2.15.1, in SMD water unless another continuum is named, on B3LYP-D4's structures, which a learned potential proposed, and with B3LYP-D4's vibrations. Any CCSD(T) is Psi4 1.11's DLPNO, with MP2's correction to the basis limit and ωB97M-V's solvation. The separate reactants are the cluster alone, and the etchant with its waters, each at 1 mol/L but for water, which is pure.", "Against eight measured equilibria, ωB97M-V's net reactions are 28 kJ/mol (109%) too favourable for the four in which HF replaces a borate's OH, and 6 (47%) off on average for the rest.", "Against the NBS tables (Wagman et al., J. Phys. Chem. Ref. Data 11, Suppl. 2, 1982), ωB97M-V in SMD hydrates a lone HF 14 kJ/mol (43%) too weakly, and a water 4 kJ/mol (16%) too strongly, which by itself makes the side with HF too high."], "members": [{"member": "Si(OSiH₃)(OH)₂–OSiH₃", "ωB97M-V": -26.8, "PBE0-D3(BJ)": -24.6, "r²SCAN-D4": -29.7, "LC-ωPBE-D3(BJ)": -23.0, "CCSD(T)": -25.6, "ωB97M-V in C-PCM": -24.1}, {"member": "Si(OSiH₃)F₂–OSiH₃", "ωB97M-V": -13.7, "PBE0-D3(BJ)": -11.6, "r²SCAN-D4": -17.3, "LC-ωPBE-D3(BJ)": -9.1, "CCSD(T)": -13.4, "ωB97M-V in C-PCM": -10.6}], "agreement": {"margin": 4.0, "all methods": {"on_each_member's_sign": {"agree": 2, "disagree": 0}, "on_each_pair's_order": {"agree": 1, "disagree": 0}}, "PBE0-D3(BJ) against ωB97M-V": {"on_each_member's_sign": {"agree": 2, "disagree": 0}, "on_each_pair's_order": {"agree": 1, "disagree": 0}, "mean_difference": 2.15, "mean_absolute_difference_as_percent_of_the_mean_size": 10.6, "mean_absolute_difference_in_changes_between_members_as_percent_of_their_mean_size": 0.8}, "r²SCAN-D4 against ωB97M-V": {"on_each_member's_sign": {"agree": 2, "disagree": 0}, "on_each_pair's_order": {"agree": 1, "disagree": 0}, "mean_difference": -3.25, "mean_absolute_difference_as_percent_of_the_mean_size": 16.0, "mean_absolute_difference_in_changes_between_members_as_percent_of_their_mean_size": 5.3}, "LC-ωPBE-D3(BJ) against ωB97M-V": {"on_each_member's_sign": {"agree": 2, "disagree": 0}, "on_each_pair's_order": {"agree": 1, "disagree": 0}, "mean_difference": 4.2, "mean_absolute_difference_as_percent_of_the_mean_size": 20.7, "mean_absolute_difference_in_changes_between_members_as_percent_of_their_mean_size": 6.1}, "CCSD(T) against ωB97M-V": {"on_each_member's_sign": {"agree": 2, "disagree": 0}, "on_each_pair's_order": {"agree": 1, "disagree": 0}, "mean_difference": 0.75, "mean_absolute_difference_as_percent_of_the_mean_size": 3.7, "mean_absolute_difference_in_changes_between_members_as_percent_of_their_mean_size": 6.9}, "ωB97M-V in C-PCM against ωB97M-V": {"on_each_member's_sign": {"agree": 2, "disagree": 0}, "on_each_pair's_order": {"agree": 1, "disagree": 0}, "mean_difference": 2.9, "mean_absolute_difference_as_percent_of_the_mean_size": 14.3, "mean_absolute_difference_in_changes_between_members_as_percent_of_their_mean_size": 3.1}}}]}